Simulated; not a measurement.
{"formula": "Zr4PSe5", "space_group": "C2/m", "property": "Bader charges", "method": {"name": "r²SCAN, with Bader's analysis of the density", "program": "our DFT code", "known_error": "In our tests on over 100 crystals, our DFT code's and VASP's mean charges of an element differed by 0.01 e in the median, and by about 0.3 e at most, in perchlorates, where our DFT code's match a calculation with all the electrons."}, "notes": ["Sites are numbered by element in the order of the structure's list, and are given only where an element's atoms differ by 0.05 e or more.", "A Bader charge is not an oxidation state: in a salt it's usually smaller, and in an alloy it also counts how the atoms share the space.", "Our own script averages the atoms' charges, and gives any maximum of the density on a bond between two like atoms of a non-metal or metalloid to those atoms.", "Electrons between the atoms, as in an electride, count as an atom's unless the density has a maximum there."], "values": {"mean_charges_e": {"Zr": 1.86, "P": -1.97, "Se": -1.09}, "charges_of_unlike_sites_e": {"Zr1": 1.89, "Zr2": 1.82, "Se1": -1.15, "Se2": -1.14, "Se3": -1.01}, "mean_basin_volumes_Å3": {"Zr": 13.8, "P": 23.8, "Se": 30.6}}, "structure": {"cell": {"a": 16.545, "b": 3.764, "c": 7.622, "beta": 102.28}, "sites": [["Zr", "4i", 0.1591, 0, 0.0794], ["Zr", "4i", 0.4993, 0, 0.7658], ["P", "2a", 0, 0, 0], ["Se", "2c", 0, 0, 0.5], ["Se", "4i", 0.3301, 0, 0.177], ["Se", "4i", 0.3341, 0, 0.6689]], "relaxed_in": "r²SCAN", "starting_structure": "a calculated one from the Alexandria database"}, "ground_state": {"method": "r²SCAN", "program": "our DFT code", "energy_above_hull_meV_per_atom": 32, "magnetic_order": "none"}, "run_times": {"this_property": ["Our DFT code, r²SCAN single point with Bader charges (10 atoms, 450 k-points): 16 s on 16 vCPUs (AMD EPYC)."]}}